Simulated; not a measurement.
{"formula": "HgC4N2H4Cl2", "space_group": "C2/m", "property": "Seebeck coefficient against doping and temperature", "of": {"carriers": "electrons"}, "method": {"name": "Boltzmann equation at a constant relaxation time, on HSE06's bands with spin–orbit coupling, as our own script fitted them to its levels and r²SCAN's", "program": "The DFT code and BoltzTraP2 26.3.1", "known_error": "In our only tests with gaps over 1 eV in r²SCAN, on three oxides and TiCoSb, whose gaps reach 2.2 eV, it fell short of all 14 measured coefficients, typically by a third."}, "notes": ["BoltzTraP2 interpolated the bands from 277 k-points that symmetry leaves distinct, and misses further points near the edges by about 1 meV.", "Each mass is that of one parabolic band with as many electrons and the same conductivity or Seebeck coefficient.", "The values without an axis are for grains of all orientations side by side. In so low a symmetry the axes are the conductivity's principal ones, which are found anew at each doping and temperature.", "While one sign of carrier conducts, the coefficient depends on how the relaxation time changes with energy, and not on its length. The second set of values has scattering in proportion to the density of states, which in doped crystals missed measurements by more, nearly always falling short, and sometimes had the wrong sign.", "The highest power factor is sought among the dopings of 10¹⁷ to 10²¹ per cm³ that give the coefficient the carriers' own sign, and leave the Fermi level within 0.5 eV of the gap.", "Doping only moves the Fermi level in the static crystal's bands, which is crude at 10²¹ per cm³. Phonon drag and polarons are left out, and whether the crystal can be so doped or so heated isn't calculated.", "The remaining notes are on the crystal's structure and ground state.", "The gap in r²SCAN+rVV10 is typically 20 to 30% too narrow, by our tests."], "caution": "The crystal's structure or ground state is in some doubt; see the notes after the results.", "structure": {"cell": {"a": 11.702, "b": 7.568, "c": 3.786, "beta": 94.99}, "sites": [["Hg", "2a", 0, 0, 0], ["C", "8j", 0.0904, 0.4083, 0.9047], ["N", "4g", 0, 0.3185, 0], ["H", "8j", 0.1629, 0.3335, 0.8249], ["Cl", "4i", 0.1631, 0, 0.5436]], "relaxed_in": "r²SCAN+rVV10", "starting_structure": "a measured one from the Crystallography Open Database"}, "values": {"net_doping_per_cm3": [1e+18, 1e+19, 1e+20, 1e+21], "seebeck_coefficient_microvolt_per_K": {"300 K": [-560, -363, -178, -49], "600 K": [-652, -454, -260, -92], "900 K": [-703, -505, -308, -125]}, "seebeck_coefficient_with_scattering_by_density_of_states_microvolt_per_K": {"300 K": [-502, -306, -126, -2], "600 K": [-590, -392, -198, -28], "900 K": [-643, -445, -248, -64]}, "seebeck_coefficient_by_axis_microvolt_per_K": {"best conducting": {"300 K": [-558, -361, -175, -44], "600 K": [-646, -448, -254, -84], "900 K": [-695, -497, -301, -119]}, "second": {"300 K": [-561, -364, -178, -47], "600 K": [-649, -451, -257, -83], "900 K": [-696, -498, -301, -112]}, "third": {"300 K": [-566, -369, -184, -64], "600 K": [-673, -475, -282, -121], "900 K": [-733, -535, -339, -153]}}, "conductivity_over_relaxation_time_1e18_per_ohm_m_s": {"300 K": [0.017, 0.17, 1.6, 11], "600 K": [0.013, 0.13, 1.3, 9.0], "900 K": [0.0096, 0.096, 0.93, 7.0]}, "conductivity_over_relaxation_time_by_axis_1e18_per_ohm_m_s": {"best conducting": {"300 K": [0.025, 0.25, 2.3, 16], "600 K": [0.019, 0.19, 1.8, 12], "900 K": [0.013, 0.13, 1.3, 9.5]}, "second": {"300 K": [0.017, 0.17, 1.6, 11], "600 K": [0.013, 0.13, 1.3, 9.0], "900 K": [0.0095, 0.095, 0.92, 6.8]}, "third": {"300 K": [0.0081, 0.081, 0.79, 6.4], "600 K": [0.007, 0.07, 0.69, 5.7], "900 K": [0.0058, 0.058, 0.57, 4.8]}}, "fermi_level_above_the_conduction_band_bottom_eV": {"300 K": [-0.1, -0.04, 0.03, 0.17], "600 K": [-0.27, -0.15, -0.03, 0.14], "900 K": [-0.47, -0.29, -0.11, 0.1]}, "conductivity_mass_in_electron_masses": {"300 K": [1.7, 1.7, 1.8, 2.5], "600 K": [2.2, 2.2, 2.2, 3.1], "900 K": [2.9, 2.9, 3.0, 4.0]}, "seebeck_mass_in_electron_masses": {"300 K": [1.7, 1.7, 1.7, 1.6], "600 K": [1.7, 1.7, 1.7, 1.6], "900 K": [1.7, 1.7, 1.7, 1.6]}, "highest_power_factor_over_relaxation_time_1e10_W_per_m_K2_s": {"300 K": 5.1, "600 K": 10, "900 K": 13}, "doping_at_that_power_factor_per_cm3": {"300 K": 2e+20, "600 K": 3e+20, "900 K": 5e+20}, "seebeck_coefficient_at_that_power_factor_microvolt_per_K": {"300 K": -145, "600 K": -170, "900 K": -183}, "gap_of_these_bands_eV": 3.45}, "ground_state": {"method": "r²SCAN+rVV10", "program": "dft", "energy_above_hull_meV_per_atom": 259, "magnetic_order": "none"}, "notes_on_the_results": {"notes": ["The bands are r²SCAN's, corrected by a fit to HSE06's own levels at 60 k-points. Near the edges the fit misses a point that is left out of it by about 7 meV, on average.", "The bands have a gap of 3.45 eV, against a gap of 2.39 eV in r²SCAN with spin–orbit coupling.", "Within 0.3 eV of their bottom, the conduction bands have minima at the zone-boundary point k = (1, 0, −0.5) (one valley). Here k is in the reciprocal axes of the conventional cell. Valleys with a barrier of under 15 meV between them count as one.", "The remaining notes are on the crystal's structure and ground state.", "Its volume ends 6% smaller than in the measured structure from which it began. The calculation leaves out thermal and zero-point expansion.", "Learned potentials relaxed some other structures of this formula and put them higher, and DFT didn't calculate them, so one may still be lower."]}, "run_times": {"this_property": ["r²SCAN single point, 2 runs (13 atoms): 7 s (54 k-points) and 10 s (240 k-points) on 4 vCPUs (AMD EPYC).", "r²SCAN single point with band energies (13 atoms, 54 k-points, bands at 118 k-points): 7 s on 16 vCPUs (AMD EPYC).", "r²SCAN single point with band energies, 2 runs (13 atoms, 54 k-points): 8 s (bands at 22 k-points) and 9 s (bands at 15 k-points) on 4 vCPUs (AMD EPYC).", "r²SCAN+SOC single point with band energies, 4 runs (13 atoms, 54 k-points): from 6 s (bands at 14 k-points) to 40 s (bands at 74 k-points) on 16 vCPUs, summing to 84 s.", "Gaussian-process model of a hybrid's correction to the bands, 3 runs: 1 to 2 s each on 4 vCPUs (AMD EPYC), summing to 4 s.", "HSE06+SOC single point with band energies, 2 runs (13 atoms, 36 k-points, light settings): 39 s (bands at 20 k-points) and 41 s (bands at 26 k-points) on 16 vCPUs (AMD EPYC).", "BoltzTraP2, band interpolation and Boltzmann transport (13 atoms, 6 bands, 277 irreducible k-points): 3 s on 4 vCPUs (AMD EPYC).", "BoltzTraP2, band interpolation and search for valleys (13 atoms, 6 bands, 277 irreducible k-points): 2 s on 4 vCPUs (AMD EPYC).", "Together these used 48 vCPU-minutes."]}}